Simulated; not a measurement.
{"series": "Responses to fields and strains: HfO2 with 2 X on cation sites and 2 N on anion sites, in a cell of 32 formula units, stress-free", "what_changes": "the element X", "about": "These values are gathered from the members' own records, and the series may have further members that aren't given here. A pair of members is compared in the methods that have both. The methods disagree on it if two put it in opposite orders, each by more than any stated margin, and it's otherwise too close to tell if one is within that margin. Signs are counted likewise. A percentage is null where the mean size is within the margin. Agreement between methods doesn't show that they're right.", "quantities": [{"quantity": "the polar phase's mean static permittivity", "methods_and_checks": ["DFT, for one domain at 0 K, from structures that the learned potential PET-MAD proposed. Each functional has its own relaxations. Against measurements, the static permittivity of stress-free cells in r²SCAN+rVV10 had errors of −31 to +145% (8 values) in HfO2 and its alloys and −11 to +27% (6 values) in ZrO2 and its alloys."], "members": [{"member": "Nb", "r²SCAN+rVV10": 22.3, "r²SCAN": 23.1, "PBEsol": 23.6, "LDA": 22.3, "HSE06": 22.3}, {"member": "Ta", "r²SCAN+rVV10": 21.9, "r²SCAN": 22.6, "PBEsol": 23.2, "LDA": 21.9, "HSE06": 21.8}, {"member": "V", "r²SCAN+rVV10": 23.0, "r²SCAN": 23.7, "PBEsol": 24.9, "LDA": 23.3, "HSE06": 22.6}], "agreement": {"margin": 0.2, "all methods": {"on_each_member's_sign": {"agree": 3, "disagree": 0}, "on_each_pair's_order": {"agree": 3, "disagree": 0}}, "r²SCAN against r²SCAN+rVV10": {"on_each_member's_sign": {"agree": 3, "disagree": 0}, "on_each_pair's_order": {"agree": 3, "disagree": 0}, "mean_difference": 0.733, "mean_absolute_difference_as_percent_of_the_mean_size": 3.3, "mean_absolute_difference_in_changes_between_members_as_percent_of_their_mean_size": 9.1}, "PBEsol against r²SCAN+rVV10": {"on_each_member's_sign": {"agree": 3, "disagree": 0}, "on_each_pair's_order": {"agree": 3, "disagree": 0}, "mean_difference": 1.5, "mean_absolute_difference_as_percent_of_the_mean_size": 6.7, "mean_absolute_difference_in_changes_between_members_as_percent_of_their_mean_size": 54.5}, "LDA against r²SCAN+rVV10": {"on_each_member's_sign": {"agree": 3, "disagree": 0}, "on_each_pair's_order": {"agree": 3, "disagree": 0}, "mean_difference": 0.1, "mean_absolute_difference_as_percent_of_the_mean_size": 0.4, "mean_absolute_difference_in_changes_between_members_as_percent_of_their_mean_size": 27.3}, "HSE06 against r²SCAN+rVV10": {"on_each_member's_sign": {"agree": 3, "disagree": 0}, "on_each_pair's_order": {"agree": 3, "disagree": 0}, "mean_difference": -0.167, "mean_absolute_difference_as_percent_of_the_mean_size": 0.7, "mean_absolute_difference_in_changes_between_members_as_percent_of_their_mean_size": 36.4}}}, {"quantity": "the polar phase's e33, in C/m²", "methods_and_checks": ["DFT, for one domain at 0 K, from structures that the learned potential PET-MAD proposed. Each functional has its own relaxations. Signs are for an axis along the polarisation, as counted from the fluorite structure. This quantity wasn't checked against measurements in HfO2 or ZrO2."], "members": [{"member": "Nb", "r²SCAN+rVV10": -1.39, "r²SCAN": -1.3, "PBEsol": -1.32, "LDA": -1.42, "HSE06": -1.36}, {"member": "Ta", "r²SCAN+rVV10": -1.35, "r²SCAN": -1.26, "PBEsol": -1.28, "LDA": -1.39, "HSE06": -1.3}, {"member": "V", "r²SCAN+rVV10": -1.71, "r²SCAN": -1.49, "PBEsol": -1.78, "LDA": -1.92, "HSE06": -1.43}], "agreement": {"margin": 0.015, "all methods": {"on_each_member's_sign": {"agree": 3, "disagree": 0}, "on_each_pair's_order": {"agree": 3, "disagree": 0}}, "r²SCAN against r²SCAN+rVV10": {"on_each_member's_sign": {"agree": 3, "disagree": 0}, "on_each_pair's_order": {"agree": 3, "disagree": 0}, "mean_difference": 0.133, "mean_absolute_difference_as_percent_of_the_mean_size": 9.0, "mean_absolute_difference_in_changes_between_members_as_percent_of_their_mean_size": 36.1}, "PBEsol against r²SCAN+rVV10": {"on_each_member's_sign": {"agree": 3, "disagree": 0}, "on_each_pair's_order": {"agree": 3, "disagree": 0}, "mean_difference": 0.0233, "mean_absolute_difference_as_percent_of_the_mean_size": 4.7, "mean_absolute_difference_in_changes_between_members_as_percent_of_their_mean_size": 38.9}, "LDA against r²SCAN+rVV10": {"on_each_member's_sign": {"agree": 3, "disagree": 0}, "on_each_pair's_order": {"agree": 3, "disagree": 0}, "mean_difference": -0.0933, "mean_absolute_difference_as_percent_of_the_mean_size": 6.3, "mean_absolute_difference_in_changes_between_members_as_percent_of_their_mean_size": 50.0}, "HSE06 against r²SCAN+rVV10": {"on_each_member's_sign": {"agree": 3, "disagree": 0}, "on_each_pair's_order": {"agree": 3, "disagree": 0}, "mean_difference": 0.12, "mean_absolute_difference_as_percent_of_the_mean_size": 8.1, "mean_absolute_difference_in_changes_between_members_as_percent_of_their_mean_size": 69.4}}}, {"quantity": "the polar phase's d33 with its plane clamped, in pm/V", "methods_and_checks": ["DFT, for one domain at 0 K, from structures that the learned potential PET-MAD proposed. Each functional has its own relaxations. Signs are for an axis along the polarisation, as counted from the fluorite structure. This quantity wasn't checked against measurements in HfO2 or ZrO2."], "members": [{"member": "Nb", "r²SCAN+rVV10": -3.38, "r²SCAN": -3.15, "PBEsol": -3.34, "LDA": -3.47, "HSE06": -3.24}, {"member": "Ta", "r²SCAN+rVV10": -3.25, "r²SCAN": -3.03, "PBEsol": -3.22, "LDA": -3.36, "HSE06": -3.06}, {"member": "V", "r²SCAN+rVV10": -4.51, "r²SCAN": -3.83, "PBEsol": -5.02, "LDA": -5.07, "HSE06": -3.64}], "agreement": {"margin": 0.05, "all methods": {"on_each_member's_sign": {"agree": 3, "disagree": 0}, "on_each_pair's_order": {"agree": 3, "disagree": 0}}, "r²SCAN against r²SCAN+rVV10": {"on_each_member's_sign": {"agree": 3, "disagree": 0}, "on_each_pair's_order": {"agree": 3, "disagree": 0}, "mean_difference": 0.377, "mean_absolute_difference_as_percent_of_the_mean_size": 10.1, "mean_absolute_difference_in_changes_between_members_as_percent_of_their_mean_size": 36.5}, "PBEsol against r²SCAN+rVV10": {"on_each_member's_sign": {"agree": 3, "disagree": 0}, "on_each_pair's_order": {"agree": 3, "disagree": 0}, "mean_difference": -0.147, "mean_absolute_difference_as_percent_of_the_mean_size": 5.2, "mean_absolute_difference_in_changes_between_members_as_percent_of_their_mean_size": 43.7}, "LDA against r²SCAN+rVV10": {"on_each_member's_sign": {"agree": 3, "disagree": 0}, "on_each_pair's_order": {"agree": 3, "disagree": 0}, "mean_difference": -0.253, "mean_absolute_difference_as_percent_of_the_mean_size": 6.8, "mean_absolute_difference_in_changes_between_members_as_percent_of_their_mean_size": 37.3}, "HSE06 against r²SCAN+rVV10": {"on_each_member's_sign": {"agree": 3, "disagree": 0}, "on_each_pair's_order": {"agree": 3, "disagree": 0}, "mean_difference": 0.4, "mean_absolute_difference_as_percent_of_the_mean_size": 10.8, "mean_absolute_difference_in_changes_between_members_as_percent_of_their_mean_size": 57.9}}}, {"quantity": "the tetragonal phase's mean static permittivity", "methods_and_checks": ["DFT, for one domain at 0 K, from structures that the learned potential PET-MAD proposed. Each functional has its own relaxations. Against measurements, the static permittivity of stress-free cells in r²SCAN+rVV10 had errors of −31 to +145% (8 values) in HfO2 and its alloys and −11 to +27% (6 values) in ZrO2 and its alloys."], "members": [{"member": "Nb", "note": "In r²SCAN, PBEsol and HSE06 the tetragonal cell has distorted with the cell's own period, and only 30 to 47% of the Hf and Zr that could have eight bonds keep them. That can halve its permittivity. The other methods are in a less distorted form. In r²SCAN+rVV10 the tetragonal cell would deform if it were wholly free, so its permittivity is only that of a held cell. The other methods weren't tested for that.", "PBEsol": 33.3, "LDA": 55.7, "HSE06": 28.6}, {"member": "Ta", "note": "In every method the tetragonal cell has distorted with the cell's own period, and only 27 to 67% of the Hf and Zr that could have eight bonds keep them. That can halve its permittivity.", "r²SCAN+rVV10": 36.4, "r²SCAN": 29.9, "PBEsol": 32.8, "LDA": 39.7, "HSE06": 27.5}, {"member": "V", "note": "In every method the tetragonal cell has distorted with the cell's own period, and only 50 to 73% of the Hf and Zr that could have eight bonds keep them. That can halve its permittivity.", "r²SCAN+rVV10": 146.5, "r²SCAN": 46.8, "PBEsol": 46.3, "LDA": 62.5, "HSE06": 41.1}]}, {"quantity": "the monoclinic phase's mean static permittivity", "methods_and_checks": ["DFT, for one domain at 0 K, from structures that the learned potential PET-MAD proposed. Each functional has its own relaxations. Against measurements, the static permittivity of stress-free cells in r²SCAN+rVV10 had errors of −31 to +145% (8 values) in HfO2 and its alloys and −11 to +27% (6 values) in ZrO2 and its alloys."], "members": [{"member": "Nb", "r²SCAN+rVV10": 18.3, "r²SCAN": 18.7, "PBEsol": 19.2, "LDA": 18.4, "HSE06": 18.0}, {"member": "Ta", "r²SCAN+rVV10": 18.0, "r²SCAN": 18.4, "PBEsol": 18.9, "LDA": 18.1, "HSE06": 17.7}, {"member": "V", "r²SCAN+rVV10": 18.3, "r²SCAN": 18.7, "PBEsol": 19.3, "LDA": 18.5, "HSE06": 17.9}], "agreement": {"margin": 0.2, "all methods": {"on_each_member's_sign": {"agree": 3, "disagree": 0}, "on_each_pair's_order": {"agree": 1, "disagree": 0, "too_close_to_tell": 2}}, "r²SCAN against r²SCAN+rVV10": {"on_each_member's_sign": {"agree": 3, "disagree": 0}, "on_each_pair's_order": {"agree": 2, "disagree": 0, "too_close_to_tell": 1}, "mean_difference": 0.4, "mean_absolute_difference_as_percent_of_the_mean_size": 2.2, "mean_absolute_difference_in_changes_between_members_as_percent_of_their_mean_size": 0.0}, "PBEsol against r²SCAN+rVV10": {"on_each_member's_sign": {"agree": 3, "disagree": 0}, "on_each_pair's_order": {"agree": 2, "disagree": 0, "too_close_to_tell": 1}, "mean_difference": 0.933, "mean_absolute_difference_as_percent_of_the_mean_size": 5.1, "mean_absolute_difference_in_changes_between_members_as_percent_of_their_mean_size": 33.3}, "LDA against r²SCAN+rVV10": {"on_each_member's_sign": {"agree": 3, "disagree": 0}, "on_each_pair's_order": {"agree": 2, "disagree": 0, "too_close_to_tell": 1}, "mean_difference": 0.133, "mean_absolute_difference_as_percent_of_the_mean_size": 0.7, "mean_absolute_difference_in_changes_between_members_as_percent_of_their_mean_size": 33.3}, "HSE06 against r²SCAN+rVV10": {"on_each_member's_sign": {"agree": 3, "disagree": 0}, "on_each_pair's_order": {"agree": 1, "disagree": 0, "too_close_to_tell": 2}, "mean_difference": -0.333, "mean_absolute_difference_as_percent_of_the_mean_size": 1.8, "mean_absolute_difference_in_changes_between_members_as_percent_of_their_mean_size": 33.3}}}]}